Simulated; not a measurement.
{"material": "amorphous SiO₂/largely crystalline HfO₂ with an oxide layer of 50% P and 50% Tc", "family": "dipole layers between amorphous silica and largely crystalline hafnia", "design": {"dopant": "P", "codopant": "Tc", "share": 50}, "added_cations_1e14_per_cm2": {"P": 3.63, "Tc": 3.63}, "method": "Learned potentials made this structure. NEP89 quenched the two films, and PET-MAD relaxed them, and then, with every mass set to 25 u, melted the middle of the stack at 5000 K, held it at 3200 K for 4.5 ps, cooled it to 1400 K in 9 ps and then to 100 K, and relaxed it. r²SCAN at 500 eV (PAW, Γ point, dipole correction) then relaxed it for up to 12 steps, towards 0.12 eV/Å. Atoms tagged 0 stayed where the potentials put them, and those tagged 2 moved as one body. The undoped stacks' and crystalline oxides' values were calculated beforehand in the DFT code, with the same PAW files. A threshold shift is the vacuum step of a blank, which is the same stack with a layer of HfO₂, less this stack's. In trials with P alone, no chain of bonds joined the silica to the hafnia in 3 of 16 cells. The shift of such a cell is that of two separate faces with the oxide between them, and not of a bonded gate stack. In trials with Tc alone, no chain of bonds joined the silica to the hafnia in 8 of 11 cells. The shift of such a cell is that of two separate faces with the oxide between them, and not of a bonded gate stack.", "check_against_measurements": "This method missed its check: for six elements, differences between mean shifts were 0.32 V off, where 0.25 was allowed and predicting no change gives 0.44. That supports a large change's direction, and not its size. The other quantities are unchecked. No measured shift was compared for P. No measured shift was compared for Tc.", "limits": "There is no silicon channel, gate metal or fixed charge, and the layer was put at the interface by hand. The potentials have no explicit long-range electrostatics. PET-MAD's energies favour large dipoles more than r²SCAN's do, so it probably exaggerates differences between layers. The slab's free faces can set its gap. The melt's height is fixed by an assumed volume for each oxide, which the added thickness mostly repeats.", "note": "This is one small glass. Its step scatters from glass to glass by 0.6 to 1.2 V, depending on the layer, so only the mean of many is a prediction. A state's shares are as the DFT code divides it among the atoms, and another division would give other shares.", "zero_of_the_shifts": "The blank only adds HfO₂ to HfO₂, which should shift nothing, yet its vacuum step lies 0.26 ± 0.05 V from that of the stack with no layer, for an unknown cause. So the zero of these shifts is unsure by about that much, and those from the blank were mostly more negative than the measured ones.", "r2SCAN": {"vacuum_step_hafnia_less_silica_eV": -0.521, "slab_gap_eV": 1.334, "highest_filled_state_shares": {"O": 0.95, "Si": 0.0, "Hf": 0.05, "Tc": 0.0, "P": 0.0}, "lowest_empty_state_shares": {"O": 0.49, "Si": 0.0, "Hf": 0.0, "Tc": 0.5, "P": 0.01}, "threshold_shift_V": -1.072, "largest_force_left_eV_per_angstrom": 0.408, "dopants": {"P": {"effective_coordination_number": 3.93, "oxygen_bond_angstrom": 1.541, "share_of_its_oxygens_on_Si": 0.06, "share_of_its_oxygens_on_Hf": 0.56}, "Tc": {"effective_coordination_number": 3.85, "oxygen_bond_angstrom": 1.742, "share_of_its_oxygens_on_Si": 0.0, "share_of_its_oxygens_on_Hf": 0.44}}, "Si_O_Si_bridges": 47, "oxygens_on_one_Si": 2, "O_O_bonds": 0}, "structure_from_the_learned_potentials": {"cell_angstrom": [10.5, 10.5, 31.0], "elements": "O O O Si O Si O Si O O O Si Si O Si O Si O O Si O O O Si Si O O O Si Si O Si O Si O Si O Si O Si O O Si O Si O O O O Si O O O O O O O O O O Si O Si O Si O O O O O Si O O O O O Hf O Hf Hf Hf Hf O O O O Hf O O Hf O O Hf O O Hf O O Hf O O O Hf O O O O Hf O Hf Hf O O O Hf O Hf O Hf O Hf O O Hf O O O O O O O O O O Hf Hf O Hf O Hf O O Hf O Tc Tc O O O O P O O O O O O O O P P O Tc O O O O O O P O O O Tc O O", "tags": "00010110010111000001011011011100011010101001101101001010110000110101000111112111221121212222221222112111212122122211121211122221211211212212211211111111111111111111111111111111", "positions_angstrom": [[5.747, 2.725, 7.494], [1.735, 3.892, 5.525], [0.318, 4.396, 7.672], [6.239, 3.099, 8.954], [6.294, 5.914, 7.354], [4.967, 4.004, 11.411], [1.629, 3.996, 10.115], [0.259, 4.372, 6.044], [9.318, 0.576, 5.263], [8.559, 5.51, 12.168], [5.131, 6.697, 5.258], [9.786, 9.085, 11.272], [0.681, 4.958, 9.135], [9.846, 2.953, 11.748], [8.843, 1.992, 5.924], [10.344, 5.91, 5.641], [7.461, 5.685, 8.456], [9.013, 8.357, 5.903], [1.593, 8.544, 7.627], [6.655, 8.986, 10.946], [6.5, 4.325, 5.303], [5.677, 8.793, 9.646], [3.597, 6.722, 15.69], [5.953, 2.95, 5.905], [1.514, 8.062, 9.176], [6.665, 7.662, 11.949], [3.918, 0.04, 8.49], [9.771, 4.958, 9.961], [9.743, 4.54, 11.508], [4.252, 8.939, 8.862], [9.634, 3.344, 5.434], [9.035, 6.769, 6.105], [1.346, 0.962, 8.296], [1.975, 4.146, 11.715], [5.342, 2.499, 11.964], [6.416, 5.857, 5.724], [0.347, 8.784, 10.049], [2.049, 9.017, 6.145], [6.534, 1.734, 9.768], [10.226, 0.905, 8.327], [7.265, 6.359, 9.902], [4.352, 7.884, 7.597], [3.193, 3.701, 6.253], [1.306, 6.445, 9.147], [7.119, 6.17, 11.5], [0.735, 9.336, 5.287], [2.992, 8.423, 9.778], [6.05, 5.071, 11.96], [9.304, 1.963, 7.493], [6.383, 1.384, 11.358], [8.743, 6.346, 7.678], [9.842, 10.011, 7.6], [4.379, 9.22, 19.698], [4.4, 3.028, 5.34], [8.252, 9.187, 10.633], [3.531, 5.275, 6.734], [5.097, 3.918, 9.79], [3.517, 4.625, 11.805], [7.236, 1.981, 5.588], [2.794, 10.474, 6.252], [9.833, 9.723, 6.0], [7.792, 6.409, 5.15], [9.379, 1.419, 11.375], [7.872, 1.526, 11.952], [3.943, 6.858, 6.36], [9.664, 1.208, 9.804], [7.516, 4.09, 8.773], [9.933, 7.917, 12.363], [2.828, 7.73, 5.547], [3.059, 2.506, 7.375], [2.815, 0.906, 7.605], [6.001, 10.33, 11.624], [10.245, 7.412, 19.877], [9.214, 2.577, 22.192], [0.879, 2.332, 19.741], [2.915, 3.004, 17.816], [0.473, 5.604, 25.42], [2.265, 2.564, 22.25], [6.074, 4.108, 20.223], [0.488, 1.868, 21.613], [2.224, 8.268, 24.315], [7.472, 5.604, 25.42], [7.099, 9.332, 16.159], [0.079, 3.507, 16.804], [7.473, 6.856, 23.836], [5.988, 8.204, 22.142], [9.222, 8.267, 24.318], [9.289, 8.071, 22.211], [7.47, 4.132, 24.032], [5.719, 3.017, 24.322], [0.471, 9.383, 24.032], [9.221, 4.456, 25.847], [7.474, 0.352, 25.426], [7.47, 1.606, 23.844], [8.425, 4.618, 17.323], [0.472, 0.351, 25.426], [5.727, 9.705, 25.847], [2.222, 4.454, 25.849], [9.939, 6.579, 13.847], [10.476, 4.995, 19.586], [7.475, 9.385, 24.029], [3.011, 10.485, 21.427], [7.481, 6.68, 21.693], [7.441, 5.511, 19.813], [5.717, 1.648, 25.798], [3.566, 7.118, 20.57], [2.22, 6.896, 25.787], [1.111, 3.799, 18.514], [5.722, 6.899, 25.79], [3.971, 5.604, 25.418], [4.053, 1.907, 21.56], [3.969, 4.131, 24.03], [9.22, 9.703, 25.85], [9.224, 1.646, 25.798], [9.55, 9.209, 20.538], [7.979, 10.4, 20.998], [0.221, 6.357, 21.659], [2.22, 1.644, 25.8], [8.978, 6.167, 18.743], [5.72, 4.458, 25.844], [7.421, 1.65, 21.736], [5.781, 2.908, 22.19], [5.605, 0.501, 21.606], [2.22, 3.014, 24.325], [0.472, 6.856, 23.834], [3.972, 6.857, 23.834], [2.225, 9.702, 25.845], [0.221, 10.486, 21.386], [9.224, 6.897, 25.792], [9.062, 5.479, 22.007], [1.84, 5.298, 21.976], [0.472, 1.604, 23.843], [7.701, 8.028, 20.067], [6.714, 10.388, 18.541], [9.22, 3.016, 24.323], [3.754, 5.669, 21.882], [3.969, 1.605, 23.842], [5.725, 8.268, 24.315], [5.841, 5.52, 21.791], [3.974, 0.351, 25.425], [3.977, 9.384, 24.031], [7.317, 2.638, 20.076], [6.21, 9.388, 20.576], [0.472, 4.131, 24.032], [2.064, 6.667, 16.352], [8.089, 0.01, 17.499], [1.985, 8.184, 22.088], [7.939, 7.28, 17.305], [3.875, 10.178, 15.045], [5.315, 3.642, 18.333], [2.321, 2.949, 14.265], [4.268, 1.66, 19.485], [8.512, 7.582, 14.848], [4.025, 3.977, 20.772], [9.381, 9.215, 16.624], [10.057, 0.062, 11.978], [3.786, 2.524, 14.636], [2.012, 2.815, 12.693], [9.321, 10.464, 18.734], [9.645, 4.689, 16.417], [8.228, 8.254, 16.191], [0.651, 5.086, 12.236], [2.857, 8.906, 20.635], [2.221, 5.493, 17.637], [4.694, 1.567, 16.99], [1.062, 6.925, 14.773], [1.654, 9.104, 19.493], [9.431, 4.819, 14.898], [8.123, 1.492, 16.764], [4.298, 2.521, 18.221], [1.863, 8.136, 17.107], [1.663, 1.662, 14.918], [2.23, 0.415, 17.022], [3.275, 0.99, 15.857], [1.927, 4.29, 14.724], [10.334, 6.014, 16.919]]}, "structure_after_r2SCAN": {"cell_angstrom": [10.5, 10.5, 31.0], "elements": "O O O Si O Si O Si O O O Si Si O Si O Si O O Si O O O Si Si O O O Si Si O Si O Si O Si O Si O Si O O Si O Si O O O O Si O O O O O O O O O O Si O Si O Si O O O O O Si O O O O O Hf O Hf Hf Hf Hf O O O O Hf O O Hf O O Hf O O Hf O O Hf O O O Hf O O O O Hf O Hf Hf O O O Hf O Hf O Hf O Hf O O Hf O O O O O O O O O O Hf Hf O Hf O Hf O O Hf O Tc Tc O O O O P O O O O O O O O P P O Tc O O O O O O P O O O Tc O O", "tags": "00010110010111000001011011011100011010101001101101001010110000110101000111112111221121212222221222112111212122122211121211122221211211212212211211111111111111111111111111111111", "positions_angstrom": [[5.747, 2.725, 7.494], [1.735, 3.892, 5.525], [0.318, 4.396, 7.672], [6.227, 3.114, 8.954], [6.294, 5.914, 7.354], [4.96, 4.046, 11.392], [1.633, 4.034, 10.061], [0.259, 4.372, 6.044], [9.318, 0.576, 5.263], [8.53, 5.584, 12.069], [5.131, 6.697, 5.258], [9.807, 9.153, 11.234], [0.655, 4.993, 9.122], [9.841, 3.015, 11.737], [8.843, 1.992, 5.924], [10.344, 5.91, 5.641], [7.461, 5.685, 8.456], [9.013, 8.357, 5.903], [1.593, 8.544, 7.627], [6.664, 9.033, 10.938], [6.5, 4.325, 5.303], [5.685, 8.833, 9.636], [3.933, 6.181, 15.284], [5.953, 2.95, 5.905], [1.51, 8.099, 9.182], [6.661, 7.713, 11.928], [3.918, 0.04, 8.49], [9.75, 4.966, 9.93], [9.703, 4.602, 11.495], [4.259, 8.944, 8.862], [9.634, 3.344, 5.434], [9.035, 6.769, 6.105], [1.346, 0.962, 8.296], [1.959, 4.212, 11.651], [5.328, 2.542, 11.946], [6.416, 5.857, 5.724], [0.364, 8.911, 9.99], [2.049, 9.017, 6.145], [6.515, 1.748, 9.759], [10.226, 0.905, 8.327], [7.214, 6.394, 9.868], [4.352, 7.884, 7.597], [3.193, 3.701, 6.253], [1.249, 6.491, 9.153], [7.106, 6.221, 11.475], [0.735, 9.336, 5.287], [3.001, 8.416, 9.773], [6.027, 5.124, 11.924], [9.304, 1.963, 7.493], [6.375, 1.426, 11.355], [8.743, 6.346, 7.678], [9.842, 10.011, 7.6], [4.301, 9.391, 19.407], [4.4, 3.028, 5.34], [8.259, 9.247, 10.622], [3.531, 5.275, 6.734], [5.081, 3.939, 9.769], [3.503, 4.66, 11.772], [7.236, 1.981, 5.588], [2.794, 10.474, 6.252], [9.833, 9.723, 6.0], [7.792, 6.409, 5.15], [9.378, 1.478, 11.368], [7.867, 1.59, 11.924], [3.943, 6.858, 6.36], [9.682, 1.253, 9.798], [7.516, 4.09, 8.773], [10.038, 7.941, 12.237], [2.828, 7.73, 5.547], [3.059, 2.506, 7.375], [2.815, 0.906, 7.605], [6.007, 10.371, 11.621], [10.219, 7.64, 19.702], [9.07, 2.805, 21.922], [0.774, 2.619, 19.499], [2.776, 2.886, 17.374], [0.338, 5.828, 25.163], [2.131, 2.768, 21.998], [5.892, 4.29, 19.934], [0.354, 2.108, 21.358], [2.088, 8.492, 24.058], [7.336, 5.829, 25.163], [7.277, 9.588, 15.928], [-0.131, 3.719, 16.502], [7.338, 7.081, 23.58], [5.862, 8.413, 21.865], [9.087, 8.492, 24.061], [9.157, 8.333, 21.974], [7.335, 4.357, 23.775], [5.584, 3.241, 24.065], [0.336, 9.607, 23.776], [9.085, 4.681, 25.59], [7.338, 0.576, 25.169], [7.335, 1.83, 23.588], [8.473, 5.313, 16.875], [0.337, 0.575, 25.17], [5.591, 9.929, 25.591], [2.087, 4.679, 25.593], [10.277, 6.688, 13.783], [10.331, 5.238, 18.944], [7.339, 9.61, 23.772], [2.894, 10.667, 21.138], [7.319, 6.868, 21.45], [7.18, 5.73, 19.468], [5.582, 1.873, 25.542], [3.463, 7.294, 20.349], [2.085, 7.121, 25.531], [1.018, 3.954, 18.141], [5.586, 7.124, 25.533], [3.835, 5.828, 25.161], [3.907, 2.086, 21.335], [3.833, 4.355, 23.773], [9.085, 9.927, 25.594], [9.088, 1.871, 25.542], [9.465, 9.439, 20.294], [7.873, 10.604, 20.742], [0.156, 6.69, 21.497], [2.084, 1.869, 25.544], [8.809, 6.476, 18.622], [5.584, 4.683, 25.587], [7.289, 1.863, 21.472], [5.642, 3.099, 21.927], [5.488, 0.69, 21.317], [2.084, 3.238, 24.068], [0.336, 7.08, 23.578], [3.837, 7.081, 23.578], [2.089, 9.926, 25.588], [0.148, 10.726, 21.086], [9.089, 7.122, 25.535], [8.971, 5.737, 21.53], [1.701, 5.505, 21.712], [0.336, 1.828, 23.586], [7.625, 8.178, 19.812], [6.667, 10.59, 18.27], [9.085, 3.24, 24.067], [3.624, 5.846, 21.658], [3.834, 1.83, 23.586], [5.589, 8.492, 24.059], [5.714, 5.677, 21.551], [3.839, 0.576, 25.169], [3.841, 9.608, 23.775], [7.149, 2.836, 19.796], [6.118, 9.594, 20.307], [0.337, 4.355, 23.776], [2.398, 6.524, 15.841], [8.049, 0.363, 17.273], [1.816, 8.393, 21.809], [8.609, 7.948, 17.208], [3.781, 10.391, 14.743], [5.089, 3.785, 18.021], [2.261, 3.074, 14.184], [4.112, 1.829, 19.252], [8.885, 7.956, 14.667], [3.863, 4.17, 20.511], [9.565, 9.974, 16.143], [10.053, 0.121, 11.971], [3.712, 2.68, 14.535], [1.947, 2.879, 12.629], [9.26, 10.786, 18.513], [9.654, 4.982, 15.975], [8.624, 8.76, 15.913], [0.65, 5.168, 12.153], [2.782, 9.083, 20.354], [2.24, 5.463, 17.247], [4.663, 1.546, 16.814], [1.624, 7.123, 14.206], [1.63, 9.226, 19.159], [9.329, 4.93, 14.474], [7.976, 1.889, 16.656], [4.167, 2.595, 17.946], [2.532, 8.018, 16.577], [1.569, 1.846, 14.893], [2.161, 0.289, 16.776], [3.186, 1.069, 15.736], [1.847, 4.443, 14.566], [10.647, 6.22, 15.966]]}, "run_times": ["melt and quench of 2 cells with the learned potential PET-MAD, 64 runs (176 atoms): 3,109 to 8,227 s each on 4 vCPUs (AMD EPYC, Intel Xeon).", "r²SCAN relaxation, 126 runs (176 atoms): 161 to 2,006 s each on 16 vCPUs (AMD EPYC, Intel Xeon).", "HSE06 single point, 3 runs (176 atoms): 823 to 1,023 s each on 16 vCPUs (AMD EPYC)."]}